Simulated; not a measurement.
{"formula": "MoNiP", "space_group": "P-62m", "property": "surface energy and work function", "of": {"face": "(0 0 0 1)", "terminations": ["Ni3P2, with Mo3P at 1.87 Å beneath it as cut", "Mo3P, with Ni3P2 at 1.87 Å beneath it as cut"]}, "method": {"name": "r²SCAN on a slab", "program": "dft", "known_error": "In our r²SCAN tests, work functions were 0.2 eV too low on average and up to 0.7 (37 faces of 16 crystals), and five elements' mean surface energies within 21% of measurement; compounds' are untested."}, "notes": ["The slab has no spin, so any moment that Ni would take up at the face is left out.", "The surface stress is rough: in our test on one face of a metal, it went from 0.8 to 1.9 N/m with the mesh and the thickness.", "The cut breaks 30.8 Mo–Ni (2.70 to 2.81 Å), 20.5 Mo–P (2.56 Å) and 10.3 Ni–P (2.37 Å) bonds per nm², for the two new faces together.", "The slab's two sides differ, so its energy and stress are their means, and any pair of numbers is in the order of the terminations.", "The slab is bare and stoichiometric. A learned potential (PET-OMat) chose its cut and starting positions, from which r²SCAN relaxed it, with its middle held. A reconstruction may have been missed, and no other thickness was tried."], "caution": "The crystal's structure or ground state is in some doubt; see the notes after the results.", "values": {"mean_surface_energy_J_per_m2": 2.4, "work_function_eV": [4.91, 4.55], "mean_tensile_surface_stress_averaged_over_directions_N_per_m": 2.4, "outer_atoms_move_out_from_slab_middle_A": [{"Ni": -0.12, "P": 0.02}, {"Mo": -0.08, "P": -0.02}]}, "structure": {"cell": {"a": 5.809, "c": 3.735}, "sites": [["Mo", "3f", 0.414, 0, 0], ["Ni", "3g", 0.7492, 0, 0.5], ["P", "1a", 0, 0, 0], ["P", "2d", "1/3", "2/3", 0.5]], "relaxed_in": "r²SCAN", "starting_structure": "a measured one from the Crystallography Open Database", "slab": {"atoms": 27, "thickness_A": 11.2, "surface_cell": {"a": 5.81, "b": 5.81, "gamma": 120.0}}}, "ground_state": {"method": "r²SCAN", "program": "dft", "energy_above_hull_meV_per_atom": 0, "magnetic_order": "none"}, "notes_on_the_results": {"notes": ["The remaining notes are on the crystal's structure and ground state.", "Learned potentials relaxed some other structures of this formula and put them higher, and DFT didn't calculate them, so one may still be lower."]}, "run_times": {"this_property": ["The learned potential PET-OMat, first guess at the structure, which DFT may not use (9 atoms): 10 s on 4 vCPUs (AMD EPYC).", "The learned potential PET-OMat, screening and relaxations of candidate slabs, 3 runs (at most 112 atoms): from 34 s (1 face) to 3.0 min (11 faces) on 16 vCPUs, summing to 4.3 min.", "r²SCAN relaxation in a fixed cell (45 atoms, 36 k-points, cell with vacuum, 5 steps): 6 s on one H100 GPU.", "r²SCAN relaxation in a fixed cell, 2 runs (27 atoms, cell with vacuum, 5 steps): 22 s (49 k-points) and 58 s (70 k-points) on 16 vCPUs (AMD EPYC).", "r²SCAN single point, 4 runs: from 25 s (9 atoms, 1,800 k-points) to 6.7 min (45 atoms, 64 k-points, cell with vacuum) on 4 vCPUs, summing to 10 min.", "r²SCAN single point, 2 runs (27 atoms, cell with vacuum): 22 s (100 k-points) and 62 s (150 k-points) on 16 vCPUs (AMD EPYC).", "Together these used 2.6 vCPU-hours and 6 s of an H100.", "These runs were for 3 cuts of its faces together."]}}